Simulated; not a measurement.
{"formula": "Mg3CdTe4", "space_group": "P-43m", "property": "a dopant's or impurity's charge states, levels and formation energy", "of": {"defect": "F on Te's site"}, "series": ["Guests on Te's site in Mg3CdTe4 (P-43m)", "F on Te's site in different crystals"], "results": {"r²SCAN+rVV10": {"method": {"name": "r²SCAN+rVV10 supercell at one k-point, searched from several starting structures in PBEsol, corrected for its size, and set against HSE06's band edges, with the energies of the states that are stable or nearly so from a larger supercell of 96 atoms", "program": "VASP 6.6.1 for the supercells and the alignment of the band edges, and our DFT code for the host's permittivities, gap in HSE06 and competing phases, with our own scripts for the search, the relaxations and the size correction", "known_error": "As it's run here, 16 levels of single donors were 0.12 eV from measured ones on average, or 39% of their mean depth. It gave no value for 4 more, which may be the harder ones. The tests of the method as it's run here weren't blind: the calculation, and our rules for which values count, were refined after results on those cases had been seen, though nothing was fitted to them. With earlier builds and no larger supercell, a blind test missed our pass mark on 20 donors, whose depths were 0.15 eV from measured ones on average (75% of the mean depth). Formation energies were checked only for 8 interstitial 3d metals in Si, and were 0.43 eV (16%) from measured ones on average, and mostly too low.", "formation_energies": "They are VASP's, all raised by 0.04 eV, which is our DFT code's difference from it on single points at a charge of +1, each with its own elements. That is because VASP's PAW files here are lighter."}, "values": {"host_band_gap_in_HSE06_eV": 2.75, "stable_charges": [1, -1], "transition_levels": [{"charges": "+1/-1", "above_valence_band_eV": 1.83, "below_conduction_band_eV": 0.92}], "formation_energy_with_fermi_level_at_valence_band_top_eV": {"+1": 0.49, "0": 2.59, "-1": 4.16}, "formation_energy_with_fermi_level_in_mid_gap_eV": 1.87, "growth_for_these_energies": {"favours_the_defect": "most", "chemical_potentials_from_elements_at_0_K_eV": {"F": -5.31, "Te": -1.03}, "in_equilibrium_with": ["elemental Cd", "solid CdTe from the Materials Project", "solid MgTe from the Materials Project", "solid MgF₂ from the Materials Project"]}, "capture_of_a_carrier": {"charge_before": -1, "captures": "hole", "zero_phonon_line_eV": 1.57, "relaxation_energy_eV": 0.66, "mean_phonon_energy_meV": 19, "huang_rhys_factor": 34.0, "classical_barrier_to_nonradiative_capture_eV": 0.32, "emission_peak_if_radiative_eV": 0.92, "emission_width_at_300_K_eV": 0.44}}, "bader_charges": {"method": "Bader's partition of r²SCAN+rVV10's density in our DFT code, on VASP's structures and spins, in units of e. They are usually much smaller than formal charges.", "by_the_cell's_charge": {"+1": {"guest": -0.94, "atom_that_it_replaces": -1.36, "nearest_neighbours": [{"element": "Mg", "count": 2, "mean_charge": 1.67, "in_the_perfect_crystal": 1.6}]}, "−1": {"guest": -0.98, "atom_that_it_replaces": -1.36, "nearest_neighbours": [{"element": "Mg", "count": 2, "mean_charge": 1.66, "in_the_perfect_crystal": 1.6}]}}}, "second_code": {"method": "Our DFT code repeated the stable states in r²SCAN+rVV10 as single points on VASP's structures and spins, with its own PAW files and its own energies of the elements. It then searched each for a lower electronic state, with the spin free and the atoms held. The structures, the band edges, any change in a larger supercell and any hydrogen-like estimate are taken from the first calculation, so those aren't checked.", "levels_above_valence_band": {"(+1/−1)": {"VASP_eV": 1.83, "dft_eV": 1.85, "difference_as_percent_of_the_gap": 0.6}}, "formation_energy_from_the_elements_in_mid_gap": {"VASP_eV": -2.44, "dft_eV": -2.4, "difference_as_percent": 1.8}, "search_by_charge": {"+1": "It found no state more than 0.05 eV lower.", "−1": "It found no state more than 0.05 eV lower."}}, "g0w0": {"method": "Our DFT code ran G₀W₀ from r²SCAN, without spin–orbit coupling, on the host's own cell, with a k-mesh of 3×3×3, and on the defect's closed shells, with the supercell's 48 sites and one k-point. A closed shell's quasiparticle gives the level with the atoms held, and our own code corrects that for the cell's size, taking its charge as a point. VASP's energy of the relaxation that follows is added where an electron leaves, and subtracted where one arrives. A level that takes several electrons at once is the mean of its steps. These levels weren't converged in the cell's size or checked against measurements, and a d or f level can depend strongly on the functional from which G₀W₀ starts.", "host's_gap_eV": 3.29, "levels": {"(+1/−1)": {"r²SCAN+rVV10's_level_as_percent_of_HSE06's_gap": 67, "G₀W₀'s_level_above_its_valence_band_eV": 2.19, "as_percent_of_its_gap": 67, "steps": [{"from_charge": 1, "to_charge": 0, "G₀W₀'s_level_with_the_atoms_held_eV": 3.57, "r²SCAN+rVV10's_relaxation_energy_eV": 0.97, "change_in_a_larger_supercell_eV": -0.02}, {"from_charge": -1, "to_charge": 0, "G₀W₀'s_level_with_the_atoms_held_eV": 1.16, "r²SCAN+rVV10's_relaxation_energy_eV": 0.66, "change_in_a_larger_supercell_eV": -0.02}]}}}}, "HSE06": {"method": {"name": "HSE06 supercell at one k-point, with the atoms relaxed from where r²SCAN+rVV10 left them after a search in PBEsol, and corrected for its size, with r²SCAN+rVV10's changes of energy in a larger supercell of 96 atoms", "program": "Our DFT code, after the semilocal runs in VASP 6.6.1, with our own scripts for the search, the relaxations and the size correction", "known_error": "As it's run here, 19 levels of single donors were 0.10 eV from measured ones on average, or 32% of their mean depth. It gave no value for 1 more, which may be the harder ones. The tests of the method as it's run here weren't blind: the calculation, and our rules for which values count, were refined after results on those cases had been seen, though nothing was fitted to them. With an earlier build of VASP, no larger supercell and the atoms held, a blind test missed our pass mark on 20 donors, whose depths were 0.13 eV from measured ones on average (59% of the mean depth)."}, "values": {"host_band_gap_eV": 2.75, "stable_charges": [1, -1], "transition_levels": [{"charges": "+1/-1", "above_valence_band_eV": 1.93, "below_conduction_band_eV": 0.82}]}}, "DD-RSH-CAM": {"method": {"name": "DD-RSH-CAM supercell at one k-point, with the atoms relaxed from where r²SCAN+rVV10 left them after a search in PBEsol, and corrected for its size, with r²SCAN+rVV10's changes of energy in a larger supercell of 96 atoms", "program": "Our DFT code, after the semilocal runs in VASP 6.6.1, with our own scripts for the search, the relaxations and the size correction", "known_error": "As it's run here, 20 levels of single donors were 0.15 eV from measured ones on average, or 50% of their mean depth, and mostly too deep. The tests of the method as it's run here weren't blind: the calculation, and our rules for which values count, were refined after results on those cases had been seen, though nothing was fitted to them. With an earlier build of VASP, no larger supercell and the atoms held, a blind test missed our pass mark on 17 donors, whose depths were 0.19 eV from measured ones on average (79% of the mean depth)."}, "values": {"host_band_gap_eV": 3.36, "stable_charges": [1, -1], "transition_levels": [{"charges": "+1/-1", "above_valence_band_eV": 2.27, "below_conduction_band_eV": 1.09}]}}}, "agreement": "The functionals r²SCAN+rVV10, HSE06 and DD-RSH-CAM agree that this defect can turn positive (a donor level) or negative (an acceptor level), and that it is stable at a charge of +1 and −1. A level counts here however deep it is, and needn't dope the crystal. The one level that can be compared is (+1/−1): r²SCAN+rVV10, HSE06 and DD-RSH-CAM put it 67%, 70% and 68% of the way up their gaps, and differ by 3% of the gap. These results aren't independent: the hybrids start from r²SCAN+rVV10's structures and spins, or from each other's, and try no other charge, and r²SCAN+rVV10 takes HSE06's band edges.", "formation_energy_from_the_elements_in_mid_gap": {"about": "The guest comes from its element at 0 K, and any atom that it replaces returns to its own, so no compound limits their chemical potentials. The Fermi level is in the middle of HSE06's gap, and each method has its own lowest charge there. The elements have r²SCAN's structures and magnetic orders in each method, but for weak moments and moves worth under 0.05 eV, and any change that r²SCAN found in a larger supercell is added in each. Unless it's noted otherwise, the r²SCAN and rev-vdW-DF2 values are VASP's, shifted by our DFT code's difference from it on single points in r²SCAN. The HSE06 value comes from the same code and supercells as its levels, with no dispersion forces. The rev-vdW-DF2 value comes from single points in VASP on r²SCAN's structures and spins, at each charge within 0.5 eV of the lowest in r²SCAN. HSE06's and rev-vdW-DF2's formation energies haven't been checked against measurements.", "r²SCAN+rVV10": {"program": "VASP, shifted towards our DFT code", "charge": 1, "energy_eV": -2.4}, "HSE06": {"program": "our DFT code", "charge": 1, "energy_eV": -2.38, "by_charge_with_fermi_level_at_valence_band_top_eV": {"+1": -3.76, "−1": 0.11}}, "rev-vdW-DF2": {"program": "VASP, shifted towards our DFT code", "charge": 1, "energy_eV": -2.54}, "agreement": {"on_the_sign": "they agree", "spread_eV": 0.16, "spread_as_percent_of_the_mean_size": 7}}, "explaining_quantities": {"about": "These are for the first supercell, and the charges that came out stable, except those whose energy is only an estimate. Each functional relaxes from the last one's structure, and stops once it's predicted to gain under 8 meV more (16 in r²SCAN, after its first step), so distances may be a few hundredths of an Å off its own minimum, or still the last one's. One k-point can split bonds that should be equal, by as much as 6% for a soft centre in a narrow gap, and so a splitting of that size doesn't show a real distortion. A guest's move off its site may be false too. Orbitals are Kohn–Sham ones at the supercell's one k-point, which misses the band edges, and count from that functional's own valence-band top with no correction for the cell's charge, so they aren't transition levels. The nearest atoms needn't all be bonded.", "host_band_edges_on_r²SCAN+rVV10's_structure_with_the_mean_potentials_aligned": {"r²SCAN+rVV10": {"valence_band_top_eV": 0.0, "conduction_band_bottom_eV": 2.4}, "HSE06": {"valence_band_top_eV": -0.29, "conduction_band_bottom_eV": 2.46}}, "host_static_permittivity_in_r²SCAN_principal_values": [7.9, 7.9, 7.9], "r²SCAN+rVV10": {"moments_and_shares": "within VASP's atomic spheres", "nearest_atoms_of_the_replaced_atom_Å": {"Mg": [2.78, 2.78, 2.79], "Cd": [2.83]}, "by_charge": {"+1": {"no_atom_moved_in_this_functional": true, "nearest_atoms_Å": {"Mg": [1.91, 1.91], "Te": [3.79, 3.81]}, "guest_off_its_site_Å": 1.11, "largest_move_of_a_host_atom_Å": 0.74, "the_cell's_moment_μB": 0, "highest_filled_orbital": {"eV": -0.28, "percent_on_the_guest": 0}, "lowest_empty_orbital": {"eV": 2.85, "percent_on_the_guest": 2}}, "-1": {"no_atom_moved_in_this_functional": true, "nearest_atoms_Å": {"Mg": [1.9, 1.91], "Cd": [3.27], "Te": [3.65]}, "guest_off_its_site_Å": 1.52, "largest_move_of_a_host_atom_Å": 1.24, "the_cell's_moment_μB": 0, "highest_filled_orbital": {"eV": 0.72, "percent_on_the_guest": 3}, "lowest_empty_orbital": {"eV": 3.11, "percent_on_the_guest": 1}}}}, "HSE06": {"moments_and_shares": "Hirshfeld's and Voronoi's, in our DFT code", "nearest_atoms_of_the_replaced_atom_Å": {"Mg": [2.78, 2.78, 2.79], "Cd": [2.83]}, "by_charge": {"+1": {"nearest_atoms_Å": {"Mg": [1.91, 1.92], "Te": [3.8, 3.83]}, "guest_off_its_site_Å": 1.11, "largest_move_of_a_host_atom_Å": 0.72, "the_cell's_moment_μB": 0, "highest_filled_orbital": {"eV": -0.3, "percent_on_the_guest": 0}, "lowest_empty_orbital": {"eV": 3.35, "percent_on_the_guest": 7}}, "-1": {"nearest_atoms_Å": {"Mg": [1.9, 1.9], "Cd": [3.29], "Te": [3.65]}, "guest_off_its_site_Å": 1.52, "largest_move_of_a_host_atom_Å": 1.23, "the_cell's_moment_μB": 0, "highest_filled_orbital": {"eV": 0.81, "percent_on_the_guest": 4}, "lowest_empty_orbital": {"eV": 3.53, "percent_on_the_guest": 4}}}}, "DD-RSH-CAM": {"moments_and_shares": "Hirshfeld's and Voronoi's, in our DFT code", "nearest_atoms_of_the_replaced_atom_Å": {"Mg": [2.78, 2.78, 2.78], "Cd": [2.84]}, "by_charge": {"+1": {"nearest_atoms_Å": {"Mg": [1.9, 1.91], "Te": [3.78, 3.82]}, "guest_off_its_site_Å": 1.11, "largest_move_of_a_host_atom_Å": 0.72, "the_cell's_moment_μB": 0, "highest_filled_orbital": {"eV": -0.31, "percent_on_the_guest": 0}, "lowest_empty_orbital": {"eV": 3.9, "percent_on_the_guest": 8}}, "-1": {"nearest_atoms_Å": {"Mg": [1.89, 1.89], "Cd": [3.29], "Te": [3.64]}, "guest_off_its_site_Å": 1.52, "largest_move_of_a_host_atom_Å": 1.22, "the_cell's_moment_μB": 0, "highest_filled_orbital": {"eV": 0.92, "percent_on_the_guest": 4}, "lowest_empty_orbital": {"eV": 4.13, "percent_on_the_guest": 4}}}}}, "structure": {"host": {"relaxed_in": "r²SCAN+rVV10", "relaxed_by": "our DFT code", "cell": {"a": 6.458}, "sites": [["Mg", "3c", 0, 0.5, 0.5], ["Cd", "1a", 0, 0, 0], ["Te", "4e", 0.2529, 0.2529, 0.2529]], "starting_structure": "an ordered model of a disordered alloy, made by putting other elements into a structure from the Materials Project or the Crystallography Open Database and relaxing it with the learned potential PET-OMat"}, "defect_in_r²SCAN+rVV10": {"supercell_vectors_Å": [[6.458, -6.458, 6.458], [6.458, -6.458, -6.458], [6.458, 12.917, 0.0]], "the_16_nearest_atoms_from_the_guest_by_charge_Å": {"+1": [["Mg", 0.56, -1.31, 1.27], ["Mg", 0.57, 1.26, -1.32], ["Te", 2.11, 3.14, 0.02], ["Te", 2.14, -0.02, 3.15], ["Te", 2.09, -3.25, -0.03], ["Te", 2.1, -0.06, -3.24], ["Mg", -3.18, 2.03, 1.97], ["Cd", -3.24, -2.0, -2.07], ["Te", -1.06, -3.02, 2.95], ["Te", -0.99, 2.96, -3.08], ["Mg", 3.79, 1.6, 1.6], ["Cd", 3.81, -1.68, -1.66], ["Te", -1.0, 3.15, 3.15], ["Te", -1.11, -3.27, -3.31], ["Mg", 0.56, 1.53, 4.83], ["Mg", 0.54, 4.85, 1.54]], "-1": [["Mg", 0.22, -1.36, 1.31], ["Mg", 0.22, 1.3, -1.37], ["Cd", -3.1, -0.7, -0.79], ["Te", 1.73, 3.21, 0.01], ["Te", 1.77, -0.02, 3.2], ["Mg", -3.23, 1.3, 1.24], ["Te", 1.73, -3.3, -0.01], ["Te", 1.73, -0.04, -3.31], ["Mg", 3.37, 1.61, 1.59], ["Cd", 3.37, -1.79, -1.77], ["Te", -1.51, -2.98, 2.96], ["Te", -1.55, 2.98, 2.96], ["Te", -1.4, 3.0, -3.09], ["Te", -1.72, -2.92, -3.01], ["Te", 4.94, -0.1, -0.02], ["Mg", -0.04, -4.69, -1.7]]}}}, "notes": {"on all the methods": ["Charges from +1 to −1 were calculated, in a supercell of 48 atoms whose images lie 11.2 Å apart. There, at one mean-value k-point, away from Γ, VASP relaxed 51 defect structures with PBEsol, and then, with r²SCAN+rVV10, the best at each charge that the defect held. A relaxation stops, often at its first step in the second functional, once it is predicted to gain under 4 meV more in the first or 8 meV in the second (16 after its first step), and that gain is counted. One that runs out of steps may have up to 50 meV left. The size correction (after Kumagai and Oba) uses a static permittivity of 7.9. Of the structures in PBEsol, 36 began from random distortions, at charges of +1, 0 and −1. Where PBEsol left other forms near the best there, the lowest few were relaxed in r²SCAN+rVV10 too. Last, three in PBEsol began from the best structure of a nearby charge. That stage found no clearly lower state that is counted.", "Only the nearest neighbours are listed, so longer bonds may be left out.", "Every value leaves out spin–orbit coupling, which in r²SCAN+rVV10 narrows the host's gap by 0.26 eV (11%).", "The host was relaxed with its symmetry kept. On a coarser k-mesh that both codes took, VASP's gap with the supercell's PAW files differs from our DFT code's in HSE06 by −0.081 eV (−3.0%), and in DD-RSH-CAM by −0.085 eV (−2.5%). The conduction-band bottom is set by our DFT code's gap, so depths below it from VASP's cells would change by as much against VASP's own.", "DD-RSH-CAM's share of exact exchange comes from the electronic permittivity in r²SCAN, and wasn't made self-consistent. Fitted to the screening in the random-phase approximation on r²SCAN's bands, its inverse range is 1.11 Å⁻¹.", "The search can still miss a lower structure. In 91 settled defects of a random sample, twelve further random starting structures at each charge that they held lowered the least energy at some Fermi level by over 0.1 eV in 11, in r²SCAN's first supercell. The median of those falls was 0.4 eV (17% of the gap), and the largest 1.9 eV. Counting unstable charges too, 27 of 424 states fell by over 0.1 eV. This record's values include no such further random structures.", "To scale any error here, 0.1 eV is 3.6% of this crystal's gap in HSE06. The tests and other runs of ours that the methods' notes cite mostly used earlier builds of the programs."], "on r²SCAN+rVV10": ["Aligned by the mean electrostatic potential, HSE06's valence-band top lies 0.29 eV below r²SCAN+rVV10's, and its conduction-band bottom 0.06 eV above r²SCAN+rVV10's, whose gap is 2.40 eV with the supercell's settings. Unless it is said below, a deep level stays put while those edges move, so its depth changes by that edge's shift.", "With r²SCAN+rVV10, VASP also relaxed the states that are stable or nearly so in a larger supercell, of 96 atoms whose images lie 15.8 Å apart, and corrected them likewise. That changed their energies by +0.03 eV at +1, +0.01 eV at 0 and −0.01 eV at −1. The results include those changes, while the structures and the relaxation that follows a capture are the first cell's. Any other charge takes the change of the nearest one that was repeated. Counting from the valence-band top, the first cell alone gave (+1/−1) at 1.85 eV.", "The level (+1/−1) takes more than one electron at once (negative U), and there the charge 0 lies 0.26 eV higher.", "At a charge of +1, it has 2 Mg at 1.91 Å, where Te had 3 Mg at 2.79 Å and 1 Cd at 2.83 Å (of which 1 Mg is now 4.26 Å away and 1 Cd is now 4.33 Å away), and lies 1.1 Å off the site, and one Cd atom has moved 0.7 Å away from the defect's site. At a charge of −1, it has 2 Mg at 1.90 Å, where Te had 3 Mg at 2.79 Å and 1 Cd at 2.83 Å (of which 1 Mg is now 3.69 Å away and 1 Cd is now 3.27 Å away), and lies 1.5 Å off the site, and one Cd atom has moved 1.2 Å towards the defect's site.", "These energies put the crystal 1 meV per atom above its competing phases of other formulas, which is within the functional's error, so it is taken as level with them, which narrows the chemical potentials' range or fixes them.", "At a charge of −1 the defect can capture a hole from the valence-band top, which frees 1.57 eV. The atoms then move, by 8.9 amu^½ Å in mass-weighted distance, and give 0.66 eV to phonons, so the emission peaks at 0.92 eV. Of that relaxation, 0.08 eV is the correction for the cell's size, mostly for the ions' polarisation beyond it. The motion and its forces are only those within the cell. By the forces that set off that motion, the phonons' mean energy is 19 meV, and so the Huang–Rhys factor is 34. That makes the band 0.27 eV wide at half its height in the cold, and 0.44 eV at 300 K. The two states' parabolas cross 0.32 eV up, which is the classical barrier to capture without light. Any error in HSE06's gap passes into these energies. This capture is at the level (0/−1), 1.57 eV above the valence-band top and 1.18 eV below the conduction-band bottom. That isn't among the levels above, since the state at a charge of 0 misses being stable by 0.26 eV where it comes nearest. In that state, with one unpaired electron and 35% of the atoms' spin on one Cd, it has 2 Mg at 1.92 Å, where Te had 3 Mg at 2.79 Å and 1 Cd at 2.83 Å (of which 1 Mg is now 3.59 Å away and 1 Cd is now 3.54 Å away), and lies 1.2 Å off the site. Stiff modes rule the phonons' mean energy, so the Huang–Rhys factor is a lower bound. In our tests of an earlier version of this method in GaN, emission peaks were 0.15 to 0.9 eV too low, or 4 to 26% of its gap.", "F₂ is taken as no richer than at 1000 K and 1 bar, and all else is at 0 K.", "HSE06 often makes so wide a gap too narrow, by a few tenths of an eV or, in the widest, by over 2 eV, so levels may lie further from one edge or both than is given, and one just inside the true gap may be missed. The edges' error also passes into the formation energies of charged states, and of those with a shallow or localised carrier.", "The chemical potentials rest on energies at 0 K in r²SCAN+rVV10, by our DFT code, of the elements, the host and any competing phases, each relaxed within its symmetry and searched for lower magnetic states in small cells. Those phases were picked from lists of known and predicted crystals by earlier calculations and learned potentials' estimates, so one may have been missed. Unmeasured cells that seem to be only the host with a little of the guest weren't counted."], "on HSE06": ["Our DFT code then relaxed the perfect cell and four of the defect's structures in HSE06, on the same lattice but without dispersion forces. The perfect cell's atoms hardly moved. The valence-band top and the gap of 2.75 eV are HSE06's by our DFT code for the crystal's own cell, whose atoms were relaxed likewise, but on a k-mesh and with its symmetry kept. That hardly changed the gap.", "At each structure's end our DFT code searched for a lower electronic state, with the net spin free. The atoms were held in that search, so it can miss a state that is lower only once they have moved. For the states that count it found none more than 0.03 eV lower.", "With r²SCAN+rVV10, VASP also relaxed the states that are stable or nearly so in a larger supercell, of 96 atoms whose images lie 15.8 Å apart, and corrected them likewise. That changed their energies by +0.03 eV at +1, +0.01 eV at 0 and −0.01 eV at −1. HSE06 wasn't run in that cell, and its energies at those charges are given the same changes. Any other charge takes the change of the nearest one that was repeated.", "As the Fermi level rises through the gap, the defect's charge goes from +1 to −1. (+1/−1) lies 1.93 eV above the valence-band top and 0.82 eV below the conduction-band bottom. It takes more than one electron at once (negative U), and there the charge 0 lies 0.32 eV higher.", "Counting from the valence-band top, the study from r²SCAN+rVV10's energies, in the same gap, has (+1/−1) at 1.83 eV.", "At a charge of +1, it has 2 Mg at 1.91 Å, where Te had 3 Mg at 2.79 Å and 1 Cd at 2.83 Å (of which 1 Mg is now 4.25 Å away and 1 Cd is now 4.30 Å away), and lies 1.1 Å off the site, and one Cd atom has moved 0.7 Å away from the defect's site. At a charge of −1, it has 2 Mg at 1.90 Å, where Te had 3 Mg at 2.79 Å and 1 Cd at 2.83 Å (of which 1 Mg is now 3.71 Å away and 1 Cd is now 3.29 Å away), and lies 1.5 Å off the site, and one Cd atom has moved 1.2 Å towards the defect's site.", "The defect's own relaxation in HSE06 gained 0.01 eV at +1, 0.01 eV at 0 and 0.01 eV at −1.", "The following capture's numbers are only for information, and aren't settled, since one of its two states isn't counted as stable. At a charge of −1 the defect can capture a hole from the valence-band top, which frees 1.61 eV. The atoms then move, by 8.5 amu^½ Å in mass-weighted distance, and give 0.75 eV to phonons, so the emission peaks at 0.86 eV. Of that relaxation, 0.08 eV is the correction for the cell's size, mostly for the ions' polarisation beyond it. The motion and its forces are only those within the cell. By the forces that set off that motion, the phonons' mean energy is 20 meV, and so the Huang–Rhys factor is 38. That makes the band 0.29 eV wide at half its height in the cold, and 0.47 eV at 300 K. The two states' parabolas cross 0.25 eV up, which is the classical barrier to capture without light. Any error in HSE06's gap passes into these energies. This capture is at the level (0/−1), 1.61 eV above the valence-band top and 1.14 eV below the conduction-band bottom. That isn't among the levels above, since the state at a charge of 0 misses being stable by 0.32 eV where it comes nearest. In that state, with one unpaired electron and 56% of the atoms' spin on one Cd and one Mg, it has 2 Mg at 1.92 Å, where Te had 3 Mg at 2.79 Å and 1 Cd at 2.83 Å (of which 1 Mg is now 3.62 Å away and 1 Cd is now 3.54 Å away), and lies 1.2 Å off the site.", "HSE06 often makes so wide a gap too narrow, by a few tenths of an eV or, in the widest, by over 2 eV, so levels may lie further from one edge or both than is given, and one just inside the true gap may be missed."], "on DD-RSH-CAM": ["Our DFT code then relaxed the perfect cell and four of the defect's structures in DD-RSH-CAM, on the same lattice but without dispersion forces. The perfect cell's atoms moved by up to 0.01 Å, which gained 0.00 eV, and the defect's structures were given the same moves beforehand. The valence-band top and the gap of 3.36 eV are DD-RSH-CAM's by our DFT code for the crystal's own cell, whose atoms were relaxed likewise, but on a k-mesh and with its symmetry kept. That narrowed the gap by 0.01 eV. DD-RSH-CAM's share of exact exchange falls from 100% at short range to 18% at long range, which is the inverse of the crystal's electronic permittivity, and is half way between at 0.4 Å.", "At each structure's end our DFT code searched for a lower electronic state, with the net spin free. The atoms were held in that search, so it can miss a state that is lower only once they have moved. For the states that count it found none more than 0.03 eV lower.", "With r²SCAN+rVV10, VASP also relaxed the states that are stable or nearly so in a larger supercell, of 96 atoms whose images lie 15.8 Å apart, and corrected them likewise. That changed their energies by +0.03 eV at +1, +0.01 eV at 0 and −0.01 eV at −1. DD-RSH-CAM wasn't run in that cell, and its energies at those charges are given the same changes. Any other charge takes the change of the nearest one that was repeated.", "As the Fermi level rises through the gap, the defect's charge goes from +1 to −1. (+1/−1) lies 2.27 eV above the valence-band top and 1.09 eV below the conduction-band bottom. It takes more than one electron at once (negative U), and there the charge 0 lies 0.29 eV higher.", "Counting from the valence-band top, the study from r²SCAN+rVV10's energies, in HSE06's gap of 2.8 eV, has (+1/−1) at 1.83 eV. That puts (+1/−1) 0.92 eV below HSE06's conduction-band bottom.", "At a charge of +1, it has 2 Mg at 1.91 Å, where Te had 3 Mg at 2.78 Å and 1 Cd at 2.83 Å (of which 1 Mg is now 4.26 Å away and 1 Cd is now 4.30 Å away), and lies 1.1 Å off the site, and one Mg atom has moved 0.7 Å away from the defect's site. At a charge of −1, it has 2 Mg at 1.89 Å, where Te had 3 Mg at 2.78 Å and 1 Cd at 2.83 Å (of which 1 Mg is now 3.72 Å away and 1 Cd is now 3.29 Å away), and lies 1.5 Å off the site, and one Cd atom has moved 1.2 Å towards the defect's site.", "The defect's own relaxation in DD-RSH-CAM gained 0.01 eV at +1, 0.03 eV at 0 and 0.02 eV at −1.", "The following capture's numbers are only for information, and aren't settled, since one of its two states isn't counted as stable. At a charge of −1 the defect can capture a hole from the valence-band top, which frees 1.98 eV. The atoms then move, by 8.5 amu^½ Å in mass-weighted distance, and give 0.79 eV to phonons, so the emission peaks at 1.19 eV. Of that relaxation, 0.09 eV is the correction for the cell's size, mostly for the ions' polarisation beyond it. The motion and its forces are only those within the cell. By the forces that set off that motion, the phonons' mean energy is 20 meV, and so the Huang–Rhys factor is 40. That makes the band 0.29 eV wide at half its height in the cold, and 0.49 eV at 300 K. The two states' parabolas cross 0.45 eV up, which is the classical barrier to capture without light. Any error in DD-RSH-CAM's gap passes into these energies. This capture is at the level (0/−1), 1.98 eV above the valence-band top and 1.38 eV below the conduction-band bottom. That isn't among the levels above, since the state at a charge of 0 misses being stable by 0.29 eV where it comes nearest. In that state, with one unpaired electron and 57% of the atoms' spin on one Cd and one Mg, it has 2 Mg at 1.89 Å, where Te had 3 Mg at 2.78 Å and 1 Cd at 2.83 Å (of which 1 Mg is now 3.72 Å away and 1 Cd is now 3.54 Å away), and lies 1.3 Å off the site."]}, "run_times": ["HSE06 single point, with a search for lower states, in our DFT code, 2 runs (48 atoms): 601 to 1,067 s each on 8 vCPUs (Intel Xeon).", "HSE06 relaxation, with a search for lower states, in our DFT code, 5 runs (48 atoms): 244 to 2,369 s each on 8 vCPUs (AMD EPYC, Intel Xeon).", "HSE06 band edges of the host in our DFT code, 2 runs (8 atoms): 17 to 38 s each on 16 vCPUs (AMD EPYC, Intel Xeon).", "HSE06 relaxation of the host's own cell in our DFT code (8 atoms): 12 s on 8 vCPUs (Intel Xeon).", "DD-RSH-CAM single point, with a search for lower states, in our DFT code, 2 runs (48 atoms): 913 to 1,749 s each on 8 vCPUs (Intel Xeon).", "DD-RSH-CAM relaxation, with a search for lower states, in our DFT code, 5 runs (48 atoms): 659 to 3,231 s each on 8 vCPUs (Intel Xeon).", "DD-RSH-CAM band edges of the host in our DFT code, 2 runs (8 atoms): 24 to 75 s each on 16 vCPUs (AMD EPYC, Intel Xeon).", "DD-RSH-CAM relaxation of the host's own cell in our DFT code (8 atoms): 51 s on 8 vCPUs (Intel Xeon).", "HSE06 single point of a reference in our DFT code, 2 runs (2 to 3 atoms): 5 to 43 s each on 8 vCPUs (AMD EPYC).", "r²SCAN+rVV10 single point, with a search for lower states, in our DFT code, 3 runs (48 atoms): 86 to 144 s each on 8 vCPUs (AMD EPYC, Intel Xeon).", "r²SCAN+rVV10 single point of a reference in our DFT code, 2 runs (2 to 3 atoms): 4 to 8 s each on 8 vCPUs (AMD EPYC).", "G₀W₀ of the host in our DFT code (8 atoms): 13 s on 16 vCPUs (Intel Xeon).", "G₀W₀ of a doped supercell in our DFT code, 2 runs (48 atoms): 417 to 445 s each on 16 vCPUs (Intel Xeon)."]}